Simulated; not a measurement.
{"series": "The ions of BMe₃₋ₙ(iPr)ₙ, in the gas", "what_changes": "the number of Me ligands that iPr replaces, n", "about": "These values are gathered from the members' own records, and the series may have further members that aren't given here. A pair of members is compared in the methods that have both. The methods disagree on it if two put it in opposite orders, each by more than any stated margin, and it's otherwise too close to tell if one is within that margin. Signs are counted likewise. A percentage is null where the mean size is within the margin. Agreement between methods doesn't show that they're right.", "quantities": [{"quantity": "the vertical ionisation energy, in eV", "methods_and_checks": ["Single points in PySCF, in a triple-zeta basis with diffuse functions (quadruple zeta for CCSD(T)), on ωB97X-D3(BJ) structures, with a shared spin–orbit shift and, unless the value is vertical, zero-point energy. A member may never have been made. The check that follows covers only the members that are marked as within it. On 58 measured vertical ionisation energies of main-group molecules (all closed-shell, and mostly halides, hydrides and organics), ωB97M-V is off by a mean of 0.14 eV (1.3%), which passes the limit of 3% that was set beforehand, as do its trends."], "members": [{"member": "BMe3", "note": "It's within the check.", "ωB97M-V": 10.82, "PBE0-D3(BJ)": 10.58, "r²SCAN-D4": 10.39, "B2GP-PLYP-D3(BJ)": 10.84, "CCSD(T)": 11.01}, {"member": "BMe2(iPr)", "note": "It's within the check.", "ωB97M-V": 9.95, "PBE0-D3(BJ)": 9.68, "r²SCAN-D4": 9.47, "B2GP-PLYP-D3(BJ)": 9.93, "CCSD(T)": 10.1}, {"member": "B(iPr)3", "note": "It's within the check.", "ωB97M-V": 9.47, "PBE0-D3(BJ)": 9.12, "r²SCAN-D4": 8.85, "B2GP-PLYP-D3(BJ)": 9.42}], "agreement": {"margin": 0.05, "all methods": {"on_each_member's_sign": {"agree": 3, "disagree": 0}, "on_each_pair's_order": {"agree": 3, "disagree": 0}}, "PBE0-D3(BJ) against ωB97M-V": {"on_each_member's_sign": {"agree": 3, "disagree": 0}, "on_each_pair's_order": {"agree": 3, "disagree": 0}, "mean_difference": -0.287, "mean_absolute_difference_as_percent_of_the_mean_size": 2.8, "mean_absolute_difference_in_changes_between_members_as_percent_of_their_mean_size": 8.1}, "r²SCAN-D4 against ωB97M-V": {"on_each_member's_sign": {"agree": 3, "disagree": 0}, "on_each_pair's_order": {"agree": 3, "disagree": 0}, "mean_difference": -0.51, "mean_absolute_difference_as_percent_of_the_mean_size": 5.1, "mean_absolute_difference_in_changes_between_members_as_percent_of_their_mean_size": 14.1}, "B2GP-PLYP-D3(BJ) against ωB97M-V": {"on_each_member's_sign": {"agree": 3, "disagree": 0}, "on_each_pair's_order": {"agree": 3, "disagree": 0}, "mean_difference": -0.0167, "mean_absolute_difference_as_percent_of_the_mean_size": 0.3, "mean_absolute_difference_in_changes_between_members_as_percent_of_their_mean_size": 5.2}, "CCSD(T) against ωB97M-V": {"on_each_member's_sign": {"agree": 2, "disagree": 0}, "on_each_pair's_order": {"agree": 1, "disagree": 0}, "mean_difference": 0.17, "mean_absolute_difference_as_percent_of_the_mean_size": 1.6, "mean_absolute_difference_in_changes_between_members_as_percent_of_their_mean_size": 4.6}}}, {"quantity": "the adiabatic ionisation energy, in eV", "methods_and_checks": ["Single points in PySCF, in a triple-zeta basis with diffuse functions (quadruple zeta for CCSD(T)), on ωB97X-D3(BJ) structures, with a shared spin–orbit shift and, unless the value is vertical, zero-point energy. A member may never have been made. Each ion has the lowest form that any start reached. Other isomers weren't searched for, and may lie lower. The check that follows covers only the members that are marked as within it. On 34 measured adiabatic ionisation energies of main-group molecules (mostly small hydrides, halides and alkyls, and none of Ga, In, Sn or Zn), ωB97M-V is off by a mean of 0.16 eV (1.6%), which passes the limit of 3% that was set beforehand, as do its trends."], "members": [{"member": "BMe3", "note": "It's within the check.", "ωB97M-V": 9.79, "PBE0-D3(BJ)": 9.61, "r²SCAN-D4": 9.47, "B2GP-PLYP-D3(BJ)": 9.8, "CCSD(T)": 9.95}, {"member": "BMe2(iPr)", "note": "It's within the check.", "ωB97M-V": 8.9, "PBE0-D3(BJ)": 8.71, "r²SCAN-D4": 8.55, "B2GP-PLYP-D3(BJ)": 8.89, "CCSD(T)": 9.04}, {"member": "B(iPr)3", "note": "It's within the check.", "ωB97M-V": 8.6, "PBE0-D3(BJ)": 8.37, "r²SCAN-D4": 8.2, "B2GP-PLYP-D3(BJ)": 8.58}], "agreement": {"margin": 0.05, "all methods": {"on_each_member's_sign": {"agree": 3, "disagree": 0}, "on_each_pair's_order": {"agree": 3, "disagree": 0}}, "PBE0-D3(BJ) against ωB97M-V": {"on_each_member's_sign": {"agree": 3, "disagree": 0}, "on_each_pair's_order": {"agree": 3, "disagree": 0}, "mean_difference": -0.2, "mean_absolute_difference_as_percent_of_the_mean_size": 2.2, "mean_absolute_difference_in_changes_between_members_as_percent_of_their_mean_size": 4.2}, "r²SCAN-D4 against ωB97M-V": {"on_each_member's_sign": {"agree": 3, "disagree": 0}, "on_each_pair's_order": {"agree": 3, "disagree": 0}, "mean_difference": -0.357, "mean_absolute_difference_as_percent_of_the_mean_size": 3.9, "mean_absolute_difference_in_changes_between_members_as_percent_of_their_mean_size": 6.7}, "B2GP-PLYP-D3(BJ) against ωB97M-V": {"on_each_member's_sign": {"agree": 3, "disagree": 0}, "on_each_pair's_order": {"agree": 3, "disagree": 0}, "mean_difference": -0.00667, "mean_absolute_difference_as_percent_of_the_mean_size": 0.1, "mean_absolute_difference_in_changes_between_members_as_percent_of_their_mean_size": 2.5}, "CCSD(T) against ωB97M-V": {"on_each_member's_sign": {"agree": 2, "disagree": 0}, "on_each_pair's_order": {"agree": 1, "disagree": 0}, "mean_difference": 0.15, "mean_absolute_difference_as_percent_of_the_mean_size": 1.6, "mean_absolute_difference_in_changes_between_members_as_percent_of_their_mean_size": 2.2}}}, {"quantity": "the peak of the total cross section for ionisation by electrons, in Å²", "methods_and_checks": ["The binary-encounter-Bethe (BEB) model, on PySCF's Hartree–Fock orbitals with its threshold moved to DFT's ionisation energy, or on G₀W₀'s levels from ωB97X-D3(BJ). Both have core potentials beyond Ne. On 13 measured peak cross sections of main-group molecules (etchants, CO2 and halides of Si, Ga, Ge and Sn), BEB on Hartree–Fock's levels is off by a mean of 1.54 Å² (20.6%), and it misses the limits that were set beforehand (20% in values, 50% in their differences, and 85% of those with the right sign). On those 13, BEB on G₀W₀'s levels is off by 22.7%, and misses the limits too. On 7 more (alcohols, oxides of nitrogen and C2H2), which are too few to judge, the two are off by 12.5% and 20.6%, or 16.1% and 19.5% with a rough value for SiMe4."], "members": [{"member": "BMe3", "BEB on Hartree–Fock's levels": 11.1, "BEB on G₀W₀'s levels": 11.8}, {"member": "BMe2(iPr)", "BEB on Hartree–Fock's levels": 16.0, "BEB on G₀W₀'s levels": 17.6}, {"member": "B(iPr)3", "BEB on Hartree–Fock's levels": 26.4, "BEB on G₀W₀'s levels": 29.4}], "agreement": {"BEB on G₀W₀'s levels against BEB on Hartree–Fock's levels": {"on_each_member's_sign": {"agree": 3, "disagree": 0}, "on_each_pair's_order": {"agree": 3, "disagree": 0}, "mean_difference": 1.77, "mean_absolute_difference_as_percent_of_the_mean_size": 9.9, "mean_absolute_difference_in_changes_between_members_as_percent_of_their_mean_size": 15.0}}}, {"quantity": "the mean static electronic polarisability, in Å³", "methods_and_checks": ["ωB97M-V without its VV10 term, in PySCF, with all electrons in x2c-TZVPPall and diffuse functions. The polarisability is the electronic part alone, from the dipole in small static fields. The check that follows covers only the members that are marked as within it. On 16 measured polarisabilities (of hydrides, halides, three metallocenes and OsO4), ωB97M-V is off by a mean of 0.31 Å³ (3.6%), which passes the limit of 6% that was set beforehand, as do its trends."], "members": [{"member": "BMe3", "ωB97M-V": 8.11}, {"member": "BMe2(iPr)", "ωB97M-V": 11.6}, {"member": "B(iPr)3", "ωB97M-V": 18.6}]}]}